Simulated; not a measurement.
{"formula": "ScRh3Al2", "space_group": "P4/mmm", "property": "Bader charges", "method": {"name": "r²SCAN, with Bader's analysis of the density", "program": "our DFT code", "known_error": "In our tests on over 100 crystals, our DFT code's and VASP's mean charges of an element differed by 0.01 e in the median, and by about 0.3 e at most, in perchlorates, where our DFT code's match a calculation with all the electrons."}, "notes": ["Sites are numbered by element in the order of the structure's list, and are given only where an element's atoms differ by 0.05 e or more.", "A Bader charge is not an oxidation state: in a salt it's usually smaller, and in an alloy it also counts how the atoms share the space.", "Our own script averages the atoms' charges, and gives any maximum of the density on a bond between two like atoms of a non-metal or metalloid to those atoms.", "Electrons between the atoms, as in an electride, count as an atom's unless the density has a maximum there."], "caution": "The crystal's structure or ground state is in some doubt; see the notes after the results.", "values": {"mean_charges_e": {"Sc": 1.55, "Rh": -1.83, "Al": 1.97}, "charges_of_unlike_sites_e": {"Rh1": -1.96, "Rh2": -1.77}, "mean_basin_volumes_Å3": {"Sc": 9.6, "Rh": 21.6, "Al": 5.7}}, "structure": {"cell": {"a": 3.056, "c": 9.178}, "sites": [["Sc", "1a", 0, 0, 0], ["Rh", "1d", 0.5, 0.5, 0.5], ["Rh", "2h", 0.5, 0.5, 0.1817], ["Al", "2g", 0, 0, 0.3386]], "relaxed_in": "r²SCAN", "starting_structure": "a calculated one from the Alexandria database"}, "ground_state": {"method": "r²SCAN", "program": "our DFT code", "energy_above_hull_meV_per_atom": 52, "magnetic_order": "none"}, "notes_on_the_results": {"notes": ["The remaining notes are on the crystal's structure and ground state.", "Another structure of this formula, one from Alexandria in space group P-3m1, lies 47 meV per atom below the crystal."]}, "run_times": {"this_property": ["Our DFT code, r²SCAN single point with Bader charges (6 atoms, 1,014 k-points): 22 s on 4 vCPUs (Intel Xeon)."]}}